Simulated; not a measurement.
{"formula": "IrSbAs", "space_group": "P2_1/c", "property": "effective masses", "method": {"name": "r²SCAN without spin–orbit coupling or phonons, as the bare bands' conductivity masses, averaged over each edge's carriers at 300 K", "program": "The DFT code and BoltzTraP2 26.3.1", "known_error": "In our tests against HSE06 with spin–orbit coupling, r²SCAN's mean masses were 8% off for the electrons of 12 semiconductors and 13% off for the holes of nine, which were mostly too light."}, "notes": ["A carrier's mass is the harmonic mean over directions.", "The distance to the next band is the least at one k-point, among the states within 0.1 eV of the edge.", "Spin–orbit coupling on its heavy atoms can change the masses markedly.", "Coordinates of k are in the reciprocal axes of the conventional cell."], "caution": "The crystal's structure or ground state is in some doubt; see the notes after the results.", "values": {"electron_mass_mₑ": 0.44, "electron_masses_by_direction_mₑ": {"along b": 0.3, "along [10−1]": 0.38, "along [101]": 1.2}, "electron_density_of_states_mass_mₑ": 1.2, "effective_density_of_conduction_states_at_300_K_per_cm3": 3.1e+19, "conduction_bottom_at": "zone-boundary point k = (0.5, 0.5, −0.5)", "distance_to_the_next_conduction_band_eV": 0.0, "hole_mass_mₑ": 0.39, "hole_masses_by_direction_mₑ": {"at 7° from c": 0.23, "along b": 0.41, "at 7° from the normal to the bc plane": 1.1}, "hole_density_of_states_mass_mₑ": 1.3, "effective_density_of_valence_states_at_300_K_per_cm3": 3.7e+19, "valence_top_at": "near k = (0.45, 0.02, −0.28)", "distance_to_the_next_valence_band_eV": 0.0}, "structure": {"cell": {"a": 6.383, "b": 6.344, "c": 6.442, "beta": 113.64}, "sites": [["Ir", "4e", 0.2153, 0.008, 0.204], ["Sb", "4e", 0.3459, 0.6276, 0.1301], ["As", "4e", 0.1524, 0.136, 0.8226]], "relaxed_in": "r²SCAN", "starting_structure": "a calculated one from the Alexandria database"}, "ground_state": {"method": "r²SCAN", "program": "dft", "energy_above_hull_meV_per_atom": 0, "magnetic_order": "none"}, "notes_on_the_results": {"notes": ["Two bands meet at the conduction bottom.", "The remaining notes are on the crystal's structure and ground state.", "Without spin–orbit coupling, a narrow gap in r²SCAN of a compound of Sb, Te, Hg or Tl can be too wide as well as too narrow."]}, "run_times": {"this_property": ["r²SCAN single point with band energies, 6 runs (12 atoms, 96 k-points): from 9 s (bands at 75 k-points) to 24 s (bands at 320 k-points) on 16 vCPUs (AMD EPYC), summing to 1.8 min.", "r²SCAN single point with band energies (12 atoms, 96 k-points, bands at 1 k-point): 16 s on 4 vCPUs (AMD EPYC).", "BoltzTraP2, band interpolation and Boltzmann transport (12 atoms, 8 bands, 624 irreducible k-points): 25 s on 4 vCPUs (AMD EPYC).", "Together these used 32 vCPU-minutes."]}}